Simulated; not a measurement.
{"formula": "V4OF11", "space_group": "P1", "property": "infrared spectrum", "method": {"name": "r²SCAN+U (U = 1 eV on V), from the harmonic vibrations at Γ and the Born charges, with those charges from Berry phases, and with the electronic permittivity in HSE06", "program": "dft", "known_error": "In our tests of r²SCAN on 200 measured infrared and Raman lines of 41 crystals, half of the frequencies were within 1.6% and nine in ten within 7%, soft ones worst, but no intensity was compared with a measurement; none of those tests was on a magnet."}, "notes": ["In our tests HSE06's electronic permittivity was 5% below the measured one in MnO, and 7 to 25% below PBEsol+U's in four oxides.", "By symmetry, the optical modes are 45A, seen in both Raman and infrared spectra.", "Only a few kinds of bond are examined in naming a mode's motion, so it may also stretch others.", "The lines are at their harmonic, transverse frequencies. Stability away from Γ wasn't calculated. Intensities are areas, averaged over directions and for a mole of the formula as it's written. A relative one has the largest as 100. Only the main shares of the kinetic energy are given.", "The remaining notes are on the crystal's structure and ground state.", "In our tests on five chlorides and bromides, the gap in r²SCAN with a U was up to 1.5 eV too narrow. We have tested no fluoride, whose gap may be several eV too narrow.", "r²SCAN+U can choose the wrong magnetic order, or give one to a crystal that really has none."], "caution": "Some of these results are doubtful; see the notes after them.", "structure": {"cell": {"a": 5.106, "b": 5.336, "c": 7.325, "alpha": 85.84, "beta": 89.45, "gamma": 89.97}, "sites": [["V", "1a", 0, 0, 0], ["V", "1a", 0.0016, 0.0005, 0.502], ["V", "1a", 0.5019, 0.5004, -0.0003], ["V", "1a", 0.5124, 0.5006, 0.4781], ["O", "1a", 0.589, 0.5004, 0.259], ["F", "1a", 0.1208, 0.0021, 0.7541], ["F", "1a", 0.19, 0.3098, 0.4484], ["F", "1a", 0.1886, 0.6907, 0.0507], ["F", "1a", 0.307, 0.8102, 0.4453], ["F", "1a", 0.3135, 0.195, 0.0575], ["F", "1a", 0.3997, 0.4986, 0.7393], ["F", "1a", 0.6859, 0.8058, 0.9397], ["F", "1a", 0.6967, 0.1936, 0.5599], ["F", "1a", 0.8086, 0.6924, 0.5577], ["F", "1a", 0.8103, 0.3082, 0.9456], ["F", "1a", 0.8816, 0.9976, 0.2482]], "relaxed_in": "r²SCAN+U (U = 1 eV on V)", "starting_structure": "a calculated one from the Materials Project"}, "values": {"infrared_active_lines": 45, "strongest_line_cm-1": 505, "its_intensity_km_per_mol": 1158, "total_intensity_km_per_mol": 7936, "highest_polar_longitudinal_frequency_cm-1": 849, "lines": [{"frequency_cm-1": 83, "symmetry": "A", "relative_intensity": 0, "raman_active": true, "kinetic_energy": "V 55%, F 45%"}, {"frequency_cm-1": 94, "symmetry": "A", "relative_intensity": 0, "raman_active": true, "kinetic_energy": "F 50%, V 49%"}, {"frequency_cm-1": 115, "symmetry": "A", "relative_intensity": 0, "raman_active": true, "kinetic_energy": "F 98%"}, {"frequency_cm-1": 125, "symmetry": "A", "relative_intensity": 0, "raman_active": true, "kinetic_energy": "F 96%"}, {"frequency_cm-1": 137, "symmetry": "A", "relative_intensity": 0, "raman_active": true, "kinetic_energy": "F 92%"}, {"frequency_cm-1": 152, "symmetry": "A", "relative_intensity": 0, "raman_active": true, "kinetic_energy": "V 65%, F 31%"}, {"frequency_cm-1": 173, "symmetry": "A", "relative_intensity": 1, "raman_active": true, "kinetic_energy": "F 95%"}, {"frequency_cm-1": 179, "symmetry": "A", "relative_intensity": 3, "raman_active": true, "kinetic_energy": "F 82%, V 16%"}, {"frequency_cm-1": 187, "symmetry": "A", "relative_intensity": 2, "raman_active": true, "kinetic_energy": "F 84%"}, {"frequency_cm-1": 191, "symmetry": "A", "relative_intensity": 2, "raman_active": true, "kinetic_energy": "F 90%"}, {"frequency_cm-1": 200, "symmetry": "A", "relative_intensity": 0, "raman_active": true, "kinetic_energy": "F 91%"}, {"frequency_cm-1": 209, "symmetry": "A", "relative_intensity": 1, "raman_active": true, "kinetic_energy": "F 73%"}, {"frequency_cm-1": 213, "symmetry": "A", "relative_intensity": 0, "raman_active": true, "kinetic_energy": "F 85%, V 15%"}, {"frequency_cm-1": 219, "symmetry": "A", "relative_intensity": 0, "raman_active": true, "kinetic_energy": "F 90%"}, {"frequency_cm-1": 227, "symmetry": "A", "relative_intensity": 0, "raman_active": true, "kinetic_energy": "F 70%, V 25%"}, {"frequency_cm-1": 236, "symmetry": "A", "relative_intensity": 3, "raman_active": true, "kinetic_energy": "F 95%"}, {"frequency_cm-1": 239, "symmetry": "A", "relative_intensity": 2, "raman_active": true, "kinetic_energy": "F 81%, V 16%"}, {"frequency_cm-1": 251, "symmetry": "A", "relative_intensity": 22, "raman_active": true, "kinetic_energy": "F 76%, V 22%"}, {"frequency_cm-1": 255, "symmetry": "A", "relative_intensity": 9, "raman_active": true, "kinetic_energy": "F 69%, V 30%"}, {"frequency_cm-1": 264, "symmetry": "A", "relative_intensity": 10, "raman_active": true, "kinetic_energy": "F 77%, V 20%"}, {"frequency_cm-1": 272, "symmetry": "A", "relative_intensity": 12, "raman_active": true, "kinetic_energy": "F 56%, V 35%"}, {"frequency_cm-1": 276, "symmetry": "A", "relative_intensity": 1, "raman_active": true, "kinetic_energy": "F 92%"}, {"frequency_cm-1": 283, "symmetry": "A", "relative_intensity": 17, "raman_active": true, "kinetic_energy": "F 64%, V 31%"}, {"frequency_cm-1": 301, "symmetry": "A", "relative_intensity": 3, "raman_active": true, "kinetic_energy": "F 87%"}, {"frequency_cm-1": 312, "symmetry": "A", "relative_intensity": 0, "raman_active": true, "kinetic_energy": "F 99%"}, {"frequency_cm-1": 327, "symmetry": "A", "relative_intensity": 3, "raman_active": true, "kinetic_energy": "F 61%, O 25%"}, {"frequency_cm-1": 342, "symmetry": "A", "relative_intensity": 7, "raman_active": true, "kinetic_energy": "O 48%, F 43%"}, {"frequency_cm-1": 370, "symmetry": "A", "relative_intensity": 5, "raman_active": true, "kinetic_energy": "F 76%, O 19%", "motion": "stretches V–F"}, {"frequency_cm-1": 402, "symmetry": "A", "relative_intensity": 12, "raman_active": true, "kinetic_energy": "V 66%, O 22%", "motion": "stretches V–O"}, {"frequency_cm-1": 417, "symmetry": "A", "relative_intensity": 15, "raman_active": true, "kinetic_energy": "V 75%, F 23%", "motion": "stretches V–F"}, {"frequency_cm-1": 422, "symmetry": "A", "relative_intensity": 8, "raman_active": true, "kinetic_energy": "V 71%, F 29%", "motion": "stretches V–F"}, {"frequency_cm-1": 439, "symmetry": "A", "relative_intensity": 10, "raman_active": true, "kinetic_energy": "V 71%, F 26%", "motion": "stretches V–F"}, {"frequency_cm-1": 450, "symmetry": "A", "relative_intensity": 1, "raman_active": true, "kinetic_energy": "F 93%", "motion": "stretches V–F"}, {"frequency_cm-1": 454, "symmetry": "A", "relative_intensity": 16, "raman_active": true, "kinetic_energy": "V 58%, F 41%", "motion": "stretches V–F"}, {"frequency_cm-1": 461, "symmetry": "A", "relative_intensity": 35, "raman_active": true, "kinetic_energy": "F 81%, V 18%", "motion": "stretches V–F"}, {"frequency_cm-1": 470, "symmetry": "A", "relative_intensity": 13, "raman_active": true, "kinetic_energy": "F 77%, V 22%", "motion": "stretches V–F"}, {"frequency_cm-1": 483, "symmetry": "A", "relative_intensity": 40, "raman_active": true, "kinetic_energy": "F 54%, V 43%", "motion": "stretches V–F"}, {"frequency_cm-1": 497, "symmetry": "A", "relative_intensity": 93, "raman_active": true, "kinetic_energy": "F 79%, V 21%", "motion": "stretches V–F"}, {"frequency_cm-1": 500, "symmetry": "A", "relative_intensity": 51, "raman_active": true, "kinetic_energy": "F 73%, V 24%", "motion": "stretches V–F"}, {"frequency_cm-1": 505, "symmetry": "A", "relative_intensity": 100, "raman_active": true, "kinetic_energy": "F 72%, V 25%", "motion": "stretches V–F"}, {"frequency_cm-1": 517, "symmetry": "A", "relative_intensity": 73, "raman_active": true, "kinetic_energy": "F 72%, V 28%", "motion": "stretches V–F"}, {"frequency_cm-1": 538, "symmetry": "A", "relative_intensity": 94, "raman_active": true, "kinetic_energy": "F 72%, V 28%", "motion": "stretches V–F"}, {"frequency_cm-1": 591, "symmetry": "A", "relative_intensity": 0, "raman_active": true, "kinetic_energy": "F 99%", "motion": "stretches V–F"}, {"frequency_cm-1": 615, "symmetry": "A", "relative_intensity": 0, "raman_active": true, "kinetic_energy": "F 99%", "motion": "stretches V–F"}, {"frequency_cm-1": 833, "symmetry": "A", "relative_intensity": 15, "raman_active": true, "kinetic_energy": "O 75%, V 24%", "motion": "stretches V–O antisymmetrically"}]}, "ground_state": {"method": "r²SCAN+U", "program": "dft", "energy_above_hull_meV_per_atom": 2, "magnetic_order": "ferromagnetic"}, "notes_on_the_results": {"notes": ["The second strongest line, at 538 cm⁻¹, is 94% as strong as the strongest, so a small error could make them change places.", "The Born charges, as means over directions and each element's atoms, are 3.73 for V, −0.89 for O and −1.28 for F. A line's dipole needn't follow from the mean Born charges, since their principal values run from 2.72 to 4.20 for V, from −1.35 to −0.61 for O and from −3.62 to −0.46 for F."]}, "run_times": {"this_property": ["r²SCAN+U finite-difference Γ-point phonons with their ground state (16 atoms, 108 k-points, spin-polarised): 64 min on 16 vCPUs (AMD EPYC).", "r²SCAN+U single point with Berry-phase polarisation, 97 runs (16 atoms, 280 k-points, spin-polarised): 39 s to 3.2 min each on 16 vCPUs, summing to 2.5 h.", "HSE06 single point (16 atoms, 48 k-points, spin-polarised): 35 min on 16 vCPUs (Intel Xeon).", "HSE06 DFPT permittivity and Born charges with their ground state (16 atoms, 48 k-points, further k-points of its own for the field's response, spin-polarised): 10 min on 32 vCPUs (Intel Xeon).", "Together these used 73 vCPU-hours."]}}